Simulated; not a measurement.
{"material": "amorphous SiO₂/largely crystalline HfO₂ with an oxide layer of 75% B and 25% Ti", "family": "dipole layers between amorphous silica and largely crystalline hafnia", "design": {"dopant": "B", "codopant": "Ti", "share": 25}, "added_cations_1e14_per_cm2": {"B": 5.44, "Ti": 1.81}, "method": "Learned potentials made this structure. NEP89 quenched the two films, and PET-MAD relaxed them, and then, with every mass set to 25 u, melted the middle of the stack at 5000 K, held it at 3200 K for 4.5 ps, cooled it to 1400 K in 9 ps and then to 100 K, and relaxed it. r²SCAN at 500 eV (PAW, Γ point, dipole correction) then relaxed it for up to 12 steps, towards 0.12 eV/Å. Atoms tagged 0 stayed where the potentials put them, and those tagged 2 moved as one body. The undoped stacks' and crystalline oxides' values were calculated beforehand in the DFT code, with the same PAW files. A threshold shift is the vacuum step of a blank, which is the same stack with a layer of HfO₂, less this stack's.", "check_against_measurements": "This method missed its check: for six elements, differences between mean shifts were 0.32 V off, where 0.25 was allowed and predicting no change gives 0.44. That supports a large change's direction, and not its size. The other quantities are unchecked. No measured shift was compared for B. Measured with Ti alone, in other stacks: about +0.25 V for 1 nm of its oxide (Maeng et al., Applied Physics Letters 96, 082905, 2010).", "limits": "There is no silicon channel, gate metal or fixed charge, and the layer was put at the interface by hand. The potentials have no explicit long-range electrostatics. PET-MAD's energies favour large dipoles more than r²SCAN's do, so it probably exaggerates differences between layers. The slab's free faces can set its gap. The melt's height is fixed by an assumed volume for each oxide, which the added thickness mostly repeats.", "note": "This is one small glass. Its step scatters from glass to glass by 0.6 to 1.2 V, depending on the layer, so only the mean of many is a prediction. A state's shares are as the DFT code divides it among the atoms, and another division would give other shares.", "zero_of_the_shifts": "The blank only adds HfO₂ to HfO₂, which should shift nothing, yet its vacuum step lies 0.26 ± 0.05 V from that of the stack with no layer, for an unknown cause. So the zero of these shifts is unsure by about that much, and those from the blank were mostly more negative than the measured ones. This layer's mean shift is negative from the blank and positive from the stack with no layer, so the calculation doesn't show which way it moves a threshold.", "threshold_shift_of_all_cells_V": {"mean": -0.088, "standard_error": 0.072, "cells": 128, "mean_from_the_stack_with_no_layer": 0.177}, "r2SCAN": {"vacuum_step_hafnia_less_silica_eV": -0.725, "slab_gap_eV": 3.085, "highest_filled_state_shares": {"Si": 0.0, "O": 0.93, "Hf": 0.07, "B": 0.0, "Ti": 0.0}, "lowest_empty_state_shares": {"Si": 0.01, "O": 0.25, "Hf": 0.05, "B": 0.0, "Ti": 0.69}, "threshold_shift_V": -0.126, "largest_force_left_eV_per_angstrom": 0.064, "dopants": {"B": {"effective_coordination_number": 2.85, "oxygen_bond_angstrom": 1.37, "share_of_its_oxygens_on_Si": 0.19, "share_of_its_oxygens_on_Hf": 0.69}, "Ti": {"effective_coordination_number": 4.15, "oxygen_bond_angstrom": 1.851, "share_of_its_oxygens_on_Si": 0.12, "share_of_its_oxygens_on_Hf": 0.75}}, "Si_O_Si_bridges": 46, "oxygens_on_one_Si": 4, "O_O_bonds": 0}, "structure_from_the_learned_potentials": {"cell_angstrom": [10.5, 10.5, 29.0], "elements": "Si O Si O O O O O O Si O O O O Si Si O Si O Si O O O O Si O Si Si O O Si O O Si Si Si O O O Si O Si O O O Si Si Si Si O O O O O O O O O O O Si Si O O Si O O Si O O O O O O O Hf Hf O O Hf O O O Hf O O Hf O Hf O O Hf O Hf O O Hf Hf O O Hf O O Hf O O O O Hf Hf Hf O O O O O Hf O Hf O O O O O O O O Hf Hf O O O Hf Hf Hf O O O O O O Hf Hf O B B O O O O O O O O O B O Ti O O Ti B B B O", "tags": "000101000011010100011110011110011111011001010010000110010001110111100011112121111121212121212111112212112121222211122122222112111221221212221222111111111111111111111", "positions_angstrom": [[9.522, 5.212, 6.628], [1.116, 10.161, 7.838], [8.882, 2.516, 6.621], [0.363, 10.473, 12.08], [2.77, 6.05, 5.795], [8.059, 3.563, 12.727], [8.828, 3.955, 5.844], [6.67, 3.954, 9.194], [2.35, 8.626, 5.913], [1.227, 9.735, 6.248], [10.399, 7.227, 15.177], [8.092, 6.232, 12.561], [7.623, 1.512, 6.354], [4.332, 8.446, 10.152], [9.323, 7.994, 6.567], [3.321, 4.469, 9.416], [2.025, 3.406, 5.533], [4.542, 7.228, 9.078], [2.175, 1.933, 7.583], [0.065, 1.358, 11.255], [8.965, 1.63, 11.275], [0.584, 1.533, 9.722], [0.878, 2.531, 12.006], [5.944, 7.46, 8.259], [6.15, 8.318, 6.879], [1.686, 3.771, 15.08], [7.847, 7.72, 13.233], [9.855, 8.148, 9.654], [2.855, 0.225, 9.748], [8.635, 5.38, 7.995], [1.447, 2.0, 6.126], [7.03, 10.23, 10.696], [6.363, 2.341, 11.071], [6.323, 10.166, 12.144], [8.828, 4.853, 12.034], [1.302, 4.093, 11.847], [1.71, 0.561, 5.405], [4.223, 3.145, 9.717], [4.787, 10.484, 11.744], [3.375, 7.465, 6.363], [9.518, 6.581, 5.785], [7.626, 2.132, 12.06], [7.717, 8.217, 6.46], [4.261, 5.782, 9.744], [3.365, 7.484, 7.989], [2.111, 4.739, 6.509], [0.119, 8.874, 12.259], [8.258, 4.146, 8.97], [6.875, 0.624, 7.52], [3.033, 4.495, 7.804], [9.944, 7.774, 8.073], [4.526, 8.608, 16.122], [10.441, 4.932, 12.267], [5.924, 9.937, 6.972], [8.842, 2.826, 8.219], [9.782, 9.782, 9.932], [4.935, 7.755, 5.908], [0.576, 4.932, 7.007], [10.242, 9.147, 5.879], [0.309, 7.814, 10.966], [8.157, 9.689, 9.763], [5.771, 2.698, 9.616], [5.98, 1.523, 8.512], [8.22, 8.032, 9.9], [3.644, 9.762, 10.826], [8.797, 4.58, 10.427], [9.163, 8.611, 12.876], [1.67, 0.915, 8.736], [10.326, 1.927, 6.249], [8.086, 10.448, 8.365], [1.979, 4.404, 10.362], [2.636, 9.24, 12.017], [8.051, 8.719, 19.583], [1.78, 3.452, 19.046], [1.481, 4.575, 23.59], [3.284, 0.044, 16.323], [8.487, 6.02, 22.06], [2.931, 4.882, 17.224], [7.436, 6.952, 17.438], [10.209, 4.933, 19.319], [2.92, 10.223, 14.276], [5.067, 0.882, 16.05], [6.73, 2.184, 21.584], [10.122, 8.528, 19.448], [1.475, 2.132, 23.528], [6.582, 8.666, 12.735], [3.23, 3.428, 23.166], [1.433, 5.768, 19.991], [6.731, 3.434, 23.171], [10.254, 9.878, 18.01], [4.984, 9.826, 23.587], [3.34, 8.589, 19.616], [10.228, 7.427, 21.569], [3.206, 5.067, 19.193], [1.605, 0.878, 20.033], [10.112, 6.892, 18.303], [9.285, 6.269, 16.527], [3.362, 6.802, 16.334], [6.734, 10.154, 21.773], [8.487, 9.832, 23.585], [6.72, 10.153, 18.95], [3.234, 4.898, 21.775], [4.97, 6.071, 19.987], [6.773, 6.912, 19.433], [10.231, 10.154, 21.763], [5.182, 0.923, 19.937], [3.229, 2.177, 21.579], [10.37, 4.62, 17.326], [4.985, 0.769, 22.065], [10.234, 8.681, 23.153], [1.482, 0.766, 22.052], [10.223, 2.181, 21.573], [1.065, 0.939, 16.657], [1.463, 8.697, 19.998], [8.516, 5.934, 19.997], [8.483, 2.139, 23.536], [4.985, 6.017, 22.063], [4.493, 3.43, 19.51], [3.236, 8.68, 23.157], [6.745, 7.432, 21.578], [3.238, 7.426, 21.574], [3.236, 10.15, 21.766], [4.978, 4.578, 23.595], [3.355, 10.141, 18.322], [3.183, 7.094, 18.361], [1.484, 7.384, 23.522], [5.488, 8.605, 19.346], [3.174, 1.681, 19.323], [1.543, 3.202, 16.965], [8.494, 7.388, 23.535], [6.734, 4.905, 21.781], [1.912, 8.326, 15.92], [8.482, 0.773, 22.058], [1.484, 6.012, 22.056], [6.417, 2.888, 19.533], [4.977, 2.135, 23.54], [10.016, 1.763, 18.162], [4.99, 7.385, 23.533], [8.484, 4.583, 23.592], [10.233, 4.899, 21.771], [8.253, 1.01, 19.736], [6.74, 8.682, 23.163], [10.23, 3.428, 23.162], [1.485, 9.826, 23.577], [2.241, 4.72, 14.274], [0.139, 0.607, 17.608], [7.57, 7.629, 14.834], [6.908, 9.522, 17.079], [2.638, 5.941, 14.721], [8.754, 3.285, 19.448], [1.161, 8.622, 13.638], [7.062, 0.881, 12.982], [5.765, 3.182, 16.173], [8.058, 4.885, 15.832], [5.332, 6.22, 16.181], [9.082, 1.988, 19.143], [6.445, 1.679, 17.867], [6.336, 8.073, 16.21], [2.42, 4.481, 12.922], [3.154, 1.996, 17.289], [6.467, 4.8, 16.642], [0.972, 8.017, 15.018], [5.722, 1.897, 16.651], [2.397, 9.478, 13.347], [6.624, 4.649, 18.469]]}, "structure_after_r2SCAN": {"cell_angstrom": [10.5, 10.5, 29.0], "elements": "Si O Si O O O O O O Si O O O O Si Si O Si O Si O O O O Si O Si Si O O Si O O Si Si Si O O O Si O Si O O O Si Si Si Si O O O O O O O O O O O Si Si O O Si O O Si O O O O O O O Hf Hf O O Hf O O O Hf O O Hf O Hf O O Hf O Hf O O Hf Hf O O Hf O O Hf O O O O Hf Hf Hf O O O O O Hf O Hf O O O O O O O O Hf Hf O O O Hf Hf Hf O O O O O O Hf Hf O B B O O O O O O O O O B O Ti O O Ti B B B O", "tags": "000101000011010100011110011110011111011001010010000110010001110111100011112121111121212121212111112212112121222211122122222112111221221212221222111111111111111111111", "positions_angstrom": [[9.522, 5.212, 6.628], [1.116, 10.161, 7.838], [8.882, 2.516, 6.621], [0.425, 10.438, 12.065], [2.77, 6.05, 5.795], [8.102, 3.532, 12.698], [8.828, 3.955, 5.844], [6.67, 3.954, 9.194], [2.35, 8.626, 5.913], [1.227, 9.735, 6.248], [10.649, 6.998, 15.032], [8.14, 6.203, 12.373], [7.623, 1.512, 6.354], [4.389, 8.472, 10.108], [9.323, 7.994, 6.567], [3.32, 4.464, 9.407], [2.025, 3.406, 5.533], [4.542, 7.228, 9.078], [2.175, 1.933, 7.583], [0.066, 1.309, 11.248], [8.968, 1.561, 11.275], [0.573, 1.508, 9.712], [0.863, 2.498, 11.981], [5.944, 7.46, 8.259], [6.15, 8.318, 6.879], [2.026, 3.478, 14.873], [7.925, 7.673, 13.071], [9.864, 8.143, 9.648], [2.886, 0.247, 9.715], [8.635, 5.38, 7.995], [1.447, 2.0, 6.126], [7.021, 10.239, 10.66], [6.378, 2.332, 11.066], [6.338, 10.143, 12.121], [8.887, 4.801, 11.994], [1.32, 4.038, 11.766], [1.71, 0.561, 5.405], [4.232, 3.152, 9.72], [4.796, 10.463, 11.73], [3.375, 7.465, 6.363], [9.518, 6.581, 5.785], [7.64, 2.1, 12.054], [7.717, 8.217, 6.46], [4.238, 5.79, 9.751], [3.365, 7.484, 7.989], [2.111, 4.739, 6.509], [0.219, 8.829, 12.207], [8.258, 4.146, 8.97], [6.875, 0.624, 7.52], [3.033, 4.495, 7.804], [9.944, 7.774, 8.073], [4.842, 8.311, 15.939], [10.497, 4.903, 12.254], [5.924, 9.937, 6.972], [8.842, 2.826, 8.219], [9.788, 9.774, 9.928], [4.935, 7.755, 5.908], [0.576, 4.932, 7.007], [10.242, 9.147, 5.879], [0.372, 7.784, 10.894], [8.162, 9.682, 9.758], [5.777, 2.696, 9.621], [5.98, 1.523, 8.512], [8.228, 8.028, 9.9], [3.678, 9.77, 10.77], [8.882, 4.489, 10.4], [9.254, 8.565, 12.794], [1.67, 0.915, 8.736], [10.326, 1.927, 6.249], [8.086, 10.448, 8.365], [1.928, 4.369, 10.262], [2.639, 9.166, 11.883], [8.465, 8.375, 19.382], [2.199, 3.098, 18.816], [1.896, 4.191, 23.34], [3.648, -0.257, 16.135], [8.902, 5.636, 21.81], [3.316, 4.55, 17.007], [7.865, 6.653, 17.228], [10.622, 4.576, 19.111], [3.169, 9.998, 14.127], [5.451, 0.533, 15.823], [7.145, 1.8, 21.334], [10.532, 8.189, 19.243], [1.89, 1.747, 23.277], [6.651, 8.628, 12.64], [3.645, 3.043, 22.916], [1.851, 5.403, 19.756], [7.146, 3.05, 22.92], [10.669, 9.535, 17.802], [5.4, 9.441, 23.336], [3.736, 8.268, 19.416], [10.643, 7.043, 21.319], [3.631, 4.719, 18.967], [2.006, 0.526, 19.785], [10.533, 6.539, 18.121], [9.657, 5.919, 16.37], [3.706, 6.51, 16.163], [7.15, 9.77, 21.523], [8.902, 9.448, 23.334], [7.129, 9.81, 18.745], [3.65, 4.514, 21.524], [5.404, 5.688, 19.735], [7.191, 6.561, 19.195], [10.646, 9.769, 21.513], [5.593, 0.545, 19.7], [3.644, 1.793, 21.329], [10.741, 4.264, 17.116], [5.4, 0.384, 21.814], [10.65, 8.296, 22.902], [1.897, 0.381, 21.802], [10.638, 1.797, 21.323], [1.487, 0.591, 16.453], [1.87, 8.36, 19.813], [8.914, 5.554, 19.755], [8.898, 1.755, 23.286], [5.4, 5.632, 21.813], [4.918, 3.076, 19.273], [3.651, 8.295, 22.907], [7.16, 7.048, 21.328], [3.653, 7.041, 21.324], [3.652, 9.766, 21.516], [5.394, 4.193, 23.344], [3.748, 9.815, 18.122], [3.572, 6.759, 18.182], [1.899, 7.0, 23.272], [5.901, 8.228, 19.052], [3.577, 1.339, 19.094], [1.936, 2.87, 16.75], [8.909, 7.004, 23.285], [7.149, 4.52, 21.531], [2.214, 8.033, 15.755], [8.897, 0.388, 21.808], [1.899, 5.627, 21.806], [6.84, 2.55, 19.278], [5.392, 1.75, 23.29], [10.431, 1.425, 17.93], [5.405, 7.0, 23.283], [8.899, 4.198, 23.341], [10.648, 4.514, 21.52], [8.677, 0.648, 19.489], [7.155, 8.298, 22.912], [10.645, 3.044, 22.912], [1.9, 9.441, 23.327], [2.506, 4.487, 14.1], [0.555, 0.263, 17.398], [7.719, 7.46, 14.647], [7.31, 9.244, 16.876], [2.939, 5.682, 14.566], [9.152, 2.924, 19.222], [1.286, 8.525, 13.564], [7.07, 0.85, 12.967], [6.174, 2.824, 15.887], [8.41, 4.625, 15.548], [5.669, 5.914, 16.055], [9.494, 1.636, 18.909], [6.839, 1.354, 17.625], [6.643, 7.793, 16.098], [2.549, 4.359, 12.726], [3.569, 1.688, 17.055], [6.825, 4.455, 16.363], [1.214, 7.801, 14.904], [6.122, 1.551, 16.402], [2.514, 9.323, 13.238], [7.05, 4.278, 18.17]]}, "run_times": ["melt and quench of 2 cells with the learned potential PET-MAD, 64 runs (165 atoms): 2,406 to 5,073 s each on 4 vCPUs (AMD EPYC, Intel Xeon).", "r²SCAN relaxation, 128 runs (165 atoms): 118 to 1,093 s each on 16 vCPUs (AMD EPYC, Intel Xeon).", "HSE06 single point, 4 runs (165 atoms): 463 to 652 s each on 16 vCPUs (AMD EPYC, Intel Xeon)."]}